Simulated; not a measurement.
{"formula": "RhGa3", "space_group": "Cmcm", "property": "optical response and colour of a metal", "method": {"name": "r²SCAN", "program": "dft", "known_error": "In our tests on 21 metals, its reflectance near 633 nm missed the measured one by 4 percentage points in the median, but by 19 to 28 in copper, TiN and AuAl₂, and in an earlier test by 38 in VN."}, "notes": ["The spectrum is that of independent particles, without local fields or spin–orbit coupling. The free electrons' damping isn't calculated, but taken as 0.1 eV. The transitions between bands are smeared by 0.1 eV, and their lifetimes, which would smooth peaks and dips, are left out.", "A reflectance is a flat surface's at normal incidence, and the colour is that of its mirror reflection in daylight. They and ε are means over polarisations. The film is free-standing and has that mean ε, and the sunlight is AM1.5G. The sphere is far smaller than the wavelength, and a value for a range is a mean over photon energy. The dip is the lowest clear local minimum from 390 to 750 nm, and its place is only rough.", "The lowest plasmon is taken as the first energy at which ε₁ rises through zero with an ε₂ under 2, or under 5 if that zero is sharp. The strongest peak of energy loss can lie far higher. Over 8 eV ε₁ often grazes zero, so the plasmon can be many eV wide, and another zero could have counted. Its energy hasn't been tested against measurement."], "values": {"unscreened_plasma_energy_of_free_electrons_eV": 4.4, "least_unscreened_plasma_energy_over_polarisations_eV": 3.69, "polarisation_of_plasmon_and_onset": "along c", "lowest_plasmon_eV": 15.41, "interband_onset_eV": null, "reflectance_percent": {"450 nm": 52, "550 nm": 51, "633 nm": 50, "650 nm": 50}, "permittivity_at_633_nm": {"ε1": 6.6, "ε2": 21}, "dip_in_reflectance": {"wavelength_nm": 520, "reflectance_percent": 49}, "interband_ε2": {"0.5 eV": 13, "0.75 eV": 19, "1 eV": 27, "1.25 eV": 25, "1.5 eV": 34, "2 eV": 21, "3 eV": 22, "5 eV": 13}, "colour_CIELAB": {"L*": 76, "a*": 1, "b*": -1, "C*": 1}, "sunlight_absorbed_by_an_opaque_piece_percent": 45, "daylight_through_a_10_nm_film_percent": 21, "width_of_hyperbolic_range_eV": 0.0, "absorption_of_a_small_sphere_in_water_um2_per_um3": {"400 to 700 nm": 10, "700 to 1350 nm": 4.1}, "mean_interband_ε2_from_800_to_2500_nm": 24}, "structure": {"cell": {"a": 3.268, "b": 9.081, "c": 8.39}, "sites": [["Rh", "4c", 0, 0.2342, 0.25], ["Ga", "4c", 0, 0.9539, 0.25], ["Ga", "8f", 0, 0.3634, 0.5381]], "relaxed_in": "r²SCAN", "starting_structure": "a measured one from the Crystallography Open Database"}, "ground_state": {"method": "r²SCAN", "program": "dft", "energy_above_hull_meV_per_atom": 0, "magnetic_order": "none"}, "notes_on_the_results": {"notes": ["The free electrons' plasma energy is 4.40 eV (3.7 along a, 4.6 along b and 4.8 along c). The plasmon is given for light polarised along c, where the crystal conducts best. That polarisation's ε₁ first rises through zero at 0.72 eV, but with an ε₂ of 30 that is too damped to count as a plasmon. The lowest zero that is sharp, or has little loss, is the plasmon at 15.41 eV.", "Up to 8 eV, the mean ε₂ of the transitions between bands has a local peak of 34 at 1.5 eV. For light polarised along c, the ε₂ of the transitions between bands is already over 1 at 0.3 eV, the lowest energy that is looked at, so no onset is given. A clear window, in which it stays under 1 just above the plasmon, is looked for only where the plasmon lies under 5 eV.", "At 633 nm, depending on the polarisation, it reflects 52% along a, 53% along b and 44% along c, a contrast of 9 points.", "The absorption of a small sphere of it in water has no strong, clear peak between 0.5 and 5 eV, but rises to 41 μm² per μm³ by 5 eV. The sphere's plasmon needs ε₁ near −3.5 and a small ε₂.", "From 3.20 eV to 3.78 eV, ε₁ is negative for one polarisation and positive for another, and that is the widest of several such stretches. But to count as hyperbolic it has to be larger in size than ε₂ in both, and no such range is 0.05 eV wide. Within that stretch it comes nearest at 3.38 eV, where ε is 3.7 + 19i along a, −5.0 + 26i along b and 3.7 + 21i along c.", "The remaining notes are on the crystal's structure and ground state.", "The crystal's relaxation began in space group Cmc2_1 with 8 atoms in the primitive cell, and ended within 0.03 Å of the higher symmetry of space group Cmcm."]}, "run_times": {"this_property": ["r²SCAN single point with independent-particle optics (8 atoms, 600 k-points, 49 empty bands): 45 min on 4 vCPUs (AMD EPYC)."]}}